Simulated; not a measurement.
{"series": "on β-Si₃N₄(0001) with 6.0 NH₂ and 6.0 NH per nm², at a grafted M–NH₂: Ti(NMe₂)₄ binds at N–H and loses NMe₂ as HNMe₂", "what_changes": "the hydroxide or amide that is grafted beneath", "about": "These values are gathered from the members' own records, and the series may have further members that aren't given here. A pair of members is compared in the methods that have both. The methods disagree on it if two put it in opposite orders, each by more than any stated margin, and it's otherwise too close to tell if one is within that margin. Signs are counted likewise. A percentage is null where the mean size is within the margin. Agreement between methods doesn't show that they're right.", "quantities": [{"quantity": "the barrier from the lowest earlier minimum on the surface to the saddle, in eV", "methods_and_checks": [{"for": ["Al(NH₂)₂", "B(NH₂)₂", "Ga(NH₂)₂"], "about": "Plane-wave PAW DFT on slabs in VASP 6.6.1, with no zero-point terms. A learned potential proposed the structures, r²SCAN+rVV10 converged them, and any other method is a single point on those. This sort of step missed our check against measurements. Against 4 measured apparent activation energies, of silanes with silica's OH and of water with Al–CH₃, with zero-point terms added, r²SCAN+rVV10 was off by 0.27 eV on average (31% of their mean size), and too low in 2. On the same structures the error was 0.26 eV (30%) in HSE06-D3(BJ), 0.28 eV (33%) in rev-vdW-DF2, 0.48 eV (56%) in RPBE. Of 5 differences over 0.3 eV between those cases, r²SCAN+rVV10 had the right sign in 3, and was off by 0.45 eV (55%) on average. One reference was measured in supercritical CO₂, and one is our slope through two measured rates. No barrier of a metal precursor, or on a nitride, was checked. As a rough test of energies, one molecule's ligand exchanges in r²SCAN+rVV10 released this share of a whole cycle's measured heat, which includes the film's condensation: 72% for Al₂O₃. These checks, and any counts of repeated searches, are from calculations in our DFT code, another code. On our DFT code's structures for 81 cases, VASP's barriers and energies differed from that code's by a mean 0.016 eV in r²SCAN+rVV10 (1.4% of their mean size), by 0.009 eV or less in HSE06-D3(BJ) and RPBE (under 1%), and by 0.031 eV in rev-vdW-DF2 (3%). In the 38 quickest of 64 cases that were repeated whole, r²SCAN+rVV10's values differed by a median 0.013 eV (1%). But three of those searches ended with another path or site, and had values up to fourfold, or 1.5 eV, apart. RPBE has no dispersion term, so can put a state that dispersion binds, as it does a large adsorbed molecule, far too high. The methods' agreement is therefore also counted without it."}, {"for": ["Si(NH₂)₃", "Ta(NH₂)₄"], "about": "Plane-wave PAW DFT on slabs in VASP 6.6.1, with no zero-point terms. A learned potential proposed the structures, r²SCAN+rVV10 converged them, and any other method is a single point on those. This sort of step missed our check against measurements. Against 4 measured apparent activation energies, of silanes with silica's OH and of water with Al–CH₃, with zero-point terms added, r²SCAN+rVV10 was off by 0.27 eV on average (31% of their mean size), and too low in 2. On the same structures the error was 0.26 eV (30%) in HSE06-D3(BJ), 0.28 eV (33%) in rev-vdW-DF2, 0.48 eV (56%) in RPBE. Of 5 differences over 0.3 eV between those cases, r²SCAN+rVV10 had the right sign in 3, and was off by 0.45 eV (55%) on average. One reference was measured in supercritical CO₂, and one is our slope through two measured rates. No barrier of a metal precursor, or on a nitride, was checked. As a rough test of energies, one molecule's ligand exchanges in r²SCAN+rVV10 released this share of a whole cycle's measured heat, which includes the film's condensation: 72% for Al₂O₃. These checks, and any counts of repeated searches, are from calculations in our DFT code, another code. On our DFT code's structures for 81 cases, VASP's barriers and energies differed from that code's by a mean 0.016 eV in r²SCAN+rVV10 (1.4% of their mean size), by 0.009 eV or less in HSE06-D3(BJ) and RPBE (under 1%), and by 0.031 eV in rev-vdW-DF2 (3%). In the 38 quickest of 64 cases that were repeated whole, r²SCAN+rVV10's values differed by a median 0.013 eV (1%). But three of those searches ended with another path or site, and had values up to fourfold, or 1.5 eV, apart. RPBE has no dispersion term, so can put a state that dispersion binds, as it does a large adsorbed molecule, far too high. The methods' agreement is therefore also counted without it. A value “on a cluster” is a hybrid's on the slab, corrected to the named method on a cluster that is cut from it, and so isn't independent of that hybrid's."}], "members": [{"member": "Al(NH₂)₂", "note": "In such a lowest product the bridging N usually keeps both its H atoms, and the graft can gain a further bond to the surface, which the value includes.", "r²SCAN+rVV10": 0.66, "HSE06-D3(BJ)": 0.68, "rev-vdW-DF2": 0.63, "RPBE": 0.9}, {"member": "B(NH₂)₂", "r²SCAN+rVV10": 0.6, "HSE06-D3(BJ)": 0.68, "rev-vdW-DF2": 0.62, "RPBE": 1.16}, {"member": "Ga(NH₂)₂", "note": "In such a lowest product the bridging N usually keeps both its H atoms, and the graft can gain a further bond to the surface, which the value includes.", "r²SCAN+rVV10": 0.78, "HSE06-D3(BJ)": 0.85, "rev-vdW-DF2": 0.76, "RPBE": 0.86}, {"member": "Si(NH₂)₃", "note": "Its own record lists a doubt.", "r²SCAN+rVV10": 0.65, "HSE06-D3(BJ)": 0.72, "rev-vdW-DF2": 0.66, "RPBE": 1.1, "ωB97M-V on a cluster": 0.8}, {"member": "Ta(NH₂)₄", "note": "Other bonds changed too, so its value isn't this step's."}], "agreement": {"margin": 0.03, "all methods but RPBE and ωB97M-V on a cluster": {"on_each_member's_sign": {"agree": 4, "disagree": 0}, "on_each_pair's_order": {"agree": 4, "disagree": 0, "too_close_to_tell": 2}}, "all methods": {"on_each_member's_sign": {"agree": 4, "disagree": 0}, "on_each_pair's_order": {"agree": 0, "disagree": 5, "too_close_to_tell": 1}}, "HSE06-D3(BJ) against r²SCAN+rVV10": {"on_each_member's_sign": {"agree": 4, "disagree": 0}, "on_each_pair's_order": {"agree": 4, "disagree": 0, "too_close_to_tell": 2}, "mean_difference": 0.06, "mean_absolute_difference_as_percent_of_the_mean_size": 8.9, "mean_absolute_difference_in_changes_between_members_as_percent_of_their_mean_size": 32.7}, "rev-vdW-DF2 against r²SCAN+rVV10": {"on_each_member's_sign": {"agree": 4, "disagree": 0}, "on_each_pair's_order": {"agree": 4, "disagree": 0, "too_close_to_tell": 2}, "mean_difference": -0.005, "mean_absolute_difference_as_percent_of_the_mean_size": 3.0, "mean_absolute_difference_in_changes_between_members_as_percent_of_their_mean_size": 32.7}, "RPBE against r²SCAN+rVV10": {"on_each_member's_sign": {"agree": 4, "disagree": 0}, "on_each_pair's_order": {"agree": 0, "disagree": 5, "too_close_to_tell": 1}, "mean_difference": 0.333, "mean_absolute_difference_as_percent_of_the_mean_size": 49.4, "mean_absolute_difference_in_changes_between_members_as_percent_of_their_mean_size": 300.0}}}, {"quantity": "the largest rise on the whole way from the reactants to the products, any desorption included, in eV", "methods_and_checks": [{"for": ["Al(NH₂)₂", "B(NH₂)₂", "Ga(NH₂)₂"], "about": "Plane-wave PAW DFT on slabs in VASP 6.6.1, with no zero-point terms. A learned potential proposed the structures, r²SCAN+rVV10 converged them, and any other method is a single point on those. This sort of step missed our check against measurements. Against 4 measured apparent activation energies, of silanes with silica's OH and of water with Al–CH₃, with zero-point terms added, r²SCAN+rVV10 was off by 0.27 eV on average (31% of their mean size), and too low in 2. On the same structures the error was 0.26 eV (30%) in HSE06-D3(BJ), 0.28 eV (33%) in rev-vdW-DF2, 0.48 eV (56%) in RPBE. Of 5 differences over 0.3 eV between those cases, r²SCAN+rVV10 had the right sign in 3, and was off by 0.45 eV (55%) on average. One reference was measured in supercritical CO₂, and one is our slope through two measured rates. No barrier of a metal precursor, or on a nitride, was checked. As a rough test of energies, one molecule's ligand exchanges in r²SCAN+rVV10 released this share of a whole cycle's measured heat, which includes the film's condensation: 72% for Al₂O₃. These checks, and any counts of repeated searches, are from calculations in our DFT code, another code. On our DFT code's structures for 81 cases, VASP's barriers and energies differed from that code's by a mean 0.016 eV in r²SCAN+rVV10 (1.4% of their mean size), by 0.009 eV or less in HSE06-D3(BJ) and RPBE (under 1%), and by 0.031 eV in rev-vdW-DF2 (3%). In the 38 quickest of 64 cases that were repeated whole, r²SCAN+rVV10's values differed by a median 0.013 eV (1%). But three of those searches ended with another path or site, and had values up to fourfold, or 1.5 eV, apart. RPBE has no dispersion term, so can put a state that dispersion binds, as it does a large adsorbed molecule, far too high. The methods' agreement is therefore also counted without it."}, {"for": ["Si(NH₂)₃", "Ta(NH₂)₄"], "about": "Plane-wave PAW DFT on slabs in VASP 6.6.1, with no zero-point terms. A learned potential proposed the structures, r²SCAN+rVV10 converged them, and any other method is a single point on those. This sort of step missed our check against measurements. Against 4 measured apparent activation energies, of silanes with silica's OH and of water with Al–CH₃, with zero-point terms added, r²SCAN+rVV10 was off by 0.27 eV on average (31% of their mean size), and too low in 2. On the same structures the error was 0.26 eV (30%) in HSE06-D3(BJ), 0.28 eV (33%) in rev-vdW-DF2, 0.48 eV (56%) in RPBE. Of 5 differences over 0.3 eV between those cases, r²SCAN+rVV10 had the right sign in 3, and was off by 0.45 eV (55%) on average. One reference was measured in supercritical CO₂, and one is our slope through two measured rates. No barrier of a metal precursor, or on a nitride, was checked. As a rough test of energies, one molecule's ligand exchanges in r²SCAN+rVV10 released this share of a whole cycle's measured heat, which includes the film's condensation: 72% for Al₂O₃. These checks, and any counts of repeated searches, are from calculations in our DFT code, another code. On our DFT code's structures for 81 cases, VASP's barriers and energies differed from that code's by a mean 0.016 eV in r²SCAN+rVV10 (1.4% of their mean size), by 0.009 eV or less in HSE06-D3(BJ) and RPBE (under 1%), and by 0.031 eV in rev-vdW-DF2 (3%). In the 38 quickest of 64 cases that were repeated whole, r²SCAN+rVV10's values differed by a median 0.013 eV (1%). But three of those searches ended with another path or site, and had values up to fourfold, or 1.5 eV, apart. RPBE has no dispersion term, so can put a state that dispersion binds, as it does a large adsorbed molecule, far too high. The methods' agreement is therefore also counted without it. A value “on a cluster” is a hybrid's on the slab, corrected to the named method on a cluster that is cut from it, and so isn't independent of that hybrid's."}], "members": [{"member": "Al(NH₂)₂", "note": "In such a lowest product the bridging N usually keeps both its H atoms, and the graft can gain a further bond to the surface, which the value includes.", "r²SCAN+rVV10": 0.66, "HSE06-D3(BJ)": 0.68, "rev-vdW-DF2": 0.63, "RPBE": 1.87}, {"member": "B(NH₂)₂", "r²SCAN+rVV10": 0.6, "HSE06-D3(BJ)": 0.68, "rev-vdW-DF2": 0.62, "RPBE": 1.59}, {"member": "Ga(NH₂)₂", "note": "In such a lowest product the bridging N usually keeps both its H atoms, and the graft can gain a further bond to the surface, which the value includes.", "r²SCAN+rVV10": 0.78, "HSE06-D3(BJ)": 0.85, "rev-vdW-DF2": 0.76, "RPBE": 1.79}, {"member": "Si(NH₂)₃", "note": "Its own record lists a doubt.", "r²SCAN+rVV10": 0.65, "HSE06-D3(BJ)": 0.72, "rev-vdW-DF2": 0.66, "RPBE": 1.61, "ωB97M-V on a cluster": 0.8}, {"member": "Ta(NH₂)₄", "note": "Other bonds changed too, so its value isn't this step's."}], "agreement": {"margin": 0.03, "all methods but RPBE and ωB97M-V on a cluster": {"on_each_member's_sign": {"agree": 4, "disagree": 0}, "on_each_pair's_order": {"agree": 4, "disagree": 0, "too_close_to_tell": 2}}, "all methods": {"on_each_member's_sign": {"agree": 4, "disagree": 0}, "on_each_pair's_order": {"agree": 2, "disagree": 2, "too_close_to_tell": 2}}, "HSE06-D3(BJ) against r²SCAN+rVV10": {"on_each_member's_sign": {"agree": 4, "disagree": 0}, "on_each_pair's_order": {"agree": 4, "disagree": 0, "too_close_to_tell": 2}, "mean_difference": 0.06, "mean_absolute_difference_as_percent_of_the_mean_size": 8.9, "mean_absolute_difference_in_changes_between_members_as_percent_of_their_mean_size": 32.7}, "rev-vdW-DF2 against r²SCAN+rVV10": {"on_each_member's_sign": {"agree": 4, "disagree": 0}, "on_each_pair's_order": {"agree": 4, "disagree": 0, "too_close_to_tell": 2}, "mean_difference": -0.005, "mean_absolute_difference_as_percent_of_the_mean_size": 3.0, "mean_absolute_difference_in_changes_between_members_as_percent_of_their_mean_size": 32.7}, "RPBE against r²SCAN+rVV10": {"on_each_member's_sign": {"agree": 4, "disagree": 0}, "on_each_pair's_order": {"agree": 3, "disagree": 1, "too_close_to_tell": 2}, "mean_difference": 1.04, "mean_absolute_difference_as_percent_of_the_mean_size": 155.0, "mean_absolute_difference_in_changes_between_members_as_percent_of_their_mean_size": 140.0}}}, {"quantity": "the saddle's energy from the gas, in eV", "methods_and_checks": [{"for": ["Al(NH₂)₂", "B(NH₂)₂", "Ga(NH₂)₂"], "about": "Plane-wave PAW DFT on slabs in VASP 6.6.1, with no zero-point terms. A learned potential proposed the structures, r²SCAN+rVV10 converged them, and any other method is a single point on those. This sort of step missed our check against measurements. Against 4 measured apparent activation energies, of silanes with silica's OH and of water with Al–CH₃, with zero-point terms added, r²SCAN+rVV10 was off by 0.27 eV on average (31% of their mean size), and too low in 2. On the same structures the error was 0.26 eV (30%) in HSE06-D3(BJ), 0.28 eV (33%) in rev-vdW-DF2, 0.48 eV (56%) in RPBE. Of 5 differences over 0.3 eV between those cases, r²SCAN+rVV10 had the right sign in 3, and was off by 0.45 eV (55%) on average. One reference was measured in supercritical CO₂, and one is our slope through two measured rates. No barrier of a metal precursor, or on a nitride, was checked. As a rough test of energies, one molecule's ligand exchanges in r²SCAN+rVV10 released this share of a whole cycle's measured heat, which includes the film's condensation: 72% for Al₂O₃. These checks, and any counts of repeated searches, are from calculations in our DFT code, another code. On our DFT code's structures for 81 cases, VASP's barriers and energies differed from that code's by a mean 0.016 eV in r²SCAN+rVV10 (1.4% of their mean size), by 0.009 eV or less in HSE06-D3(BJ) and RPBE (under 1%), and by 0.031 eV in rev-vdW-DF2 (3%). In the 38 quickest of 64 cases that were repeated whole, r²SCAN+rVV10's values differed by a median 0.013 eV (1%). But three of those searches ended with another path or site, and had values up to fourfold, or 1.5 eV, apart. RPBE has no dispersion term, so can put a state that dispersion binds, as it does a large adsorbed molecule, far too high. The methods' agreement is therefore also counted without it."}, {"for": ["Si(NH₂)₃", "Ta(NH₂)₄"], "about": "Plane-wave PAW DFT on slabs in VASP 6.6.1, with no zero-point terms. A learned potential proposed the structures, r²SCAN+rVV10 converged them, and any other method is a single point on those. This sort of step missed our check against measurements. Against 4 measured apparent activation energies, of silanes with silica's OH and of water with Al–CH₃, with zero-point terms added, r²SCAN+rVV10 was off by 0.27 eV on average (31% of their mean size), and too low in 2. On the same structures the error was 0.26 eV (30%) in HSE06-D3(BJ), 0.28 eV (33%) in rev-vdW-DF2, 0.48 eV (56%) in RPBE. Of 5 differences over 0.3 eV between those cases, r²SCAN+rVV10 had the right sign in 3, and was off by 0.45 eV (55%) on average. One reference was measured in supercritical CO₂, and one is our slope through two measured rates. No barrier of a metal precursor, or on a nitride, was checked. As a rough test of energies, one molecule's ligand exchanges in r²SCAN+rVV10 released this share of a whole cycle's measured heat, which includes the film's condensation: 72% for Al₂O₃. These checks, and any counts of repeated searches, are from calculations in our DFT code, another code. On our DFT code's structures for 81 cases, VASP's barriers and energies differed from that code's by a mean 0.016 eV in r²SCAN+rVV10 (1.4% of their mean size), by 0.009 eV or less in HSE06-D3(BJ) and RPBE (under 1%), and by 0.031 eV in rev-vdW-DF2 (3%). In the 38 quickest of 64 cases that were repeated whole, r²SCAN+rVV10's values differed by a median 0.013 eV (1%). But three of those searches ended with another path or site, and had values up to fourfold, or 1.5 eV, apart. RPBE has no dispersion term, so can put a state that dispersion binds, as it does a large adsorbed molecule, far too high. The methods' agreement is therefore also counted without it. A value “on a cluster” is a hybrid's on the slab, corrected to the named method on a cluster that is cut from it, and so isn't independent of that hybrid's."}], "members": [{"member": "Al(NH₂)₂", "note": "In such a lowest product the bridging N usually keeps both its H atoms, and the graft can gain a further bond to the surface, which the value includes.", "r²SCAN+rVV10": -0.23, "HSE06-D3(BJ)": -0.18, "rev-vdW-DF2": -0.06, "RPBE": 1.87}, {"member": "B(NH₂)₂", "r²SCAN+rVV10": -0.16, "HSE06-D3(BJ)": -0.09, "rev-vdW-DF2": -0.03, "RPBE": 1.59}, {"member": "Ga(NH₂)₂", "note": "In such a lowest product the bridging N usually keeps both its H atoms, and the graft can gain a further bond to the surface, which the value includes.", "r²SCAN+rVV10": -0.16, "HSE06-D3(BJ)": -0.04, "rev-vdW-DF2": 0.03, "RPBE": 1.79}, {"member": "Si(NH₂)₃", "note": "Its own record lists a doubt.", "r²SCAN+rVV10": -0.1, "HSE06-D3(BJ)": -0.05, "rev-vdW-DF2": 0.04, "RPBE": 1.61, "ωB97M-V on a cluster": 0.05}, {"member": "Ta(NH₂)₄", "note": "Its own record lists a doubt. A deeper minimum, in which a bond had already parted, isn't counted. Its barrier is out of a deeper well, in which a bond has already changed.", "r²SCAN+rVV10": -0.6, "HSE06-D3(BJ)": -0.45, "rev-vdW-DF2": -0.29, "RPBE": 1.79, "ωB97M-V on a cluster": -0.55}], "agreement": {"margin": 0.03, "all methods but RPBE and ωB97M-V on a cluster": {"on_each_member's_sign": {"agree": 2, "disagree": 1, "too_close_to_tell": 2}, "on_each_pair's_order": {"agree": 7, "disagree": 0, "too_close_to_tell": 3}}, "all methods": {"on_each_member's_sign": {"agree": 0, "disagree": 5}, "on_each_pair's_order": {"agree": 1, "disagree": 6, "too_close_to_tell": 3}}, "HSE06-D3(BJ) against r²SCAN+rVV10": {"on_each_member's_sign": {"agree": 5, "disagree": 0}, "on_each_pair's_order": {"agree": 8, "disagree": 0, "too_close_to_tell": 2}, "mean_difference": 0.088, "mean_absolute_difference_as_percent_of_the_mean_size": 35.2, "mean_absolute_difference_in_changes_between_members_as_percent_of_their_mean_size": 25.2}, "rev-vdW-DF2 against r²SCAN+rVV10": {"on_each_member's_sign": {"agree": 2, "disagree": 1, "too_close_to_tell": 2}, "on_each_pair's_order": {"agree": 7, "disagree": 0, "too_close_to_tell": 3}, "mean_difference": 0.188, "mean_absolute_difference_as_percent_of_the_mean_size": 75.2, "mean_absolute_difference_in_changes_between_members_as_percent_of_their_mean_size": 38.3}, "RPBE against r²SCAN+rVV10": {"on_each_member's_sign": {"agree": 0, "disagree": 5}, "on_each_pair's_order": {"agree": 1, "disagree": 6, "too_close_to_tell": 3}, "mean_difference": 1.98, "mean_absolute_difference_as_percent_of_the_mean_size": 792.0, "mean_absolute_difference_in_changes_between_members_as_percent_of_their_mean_size": 159.8}, "ωB97M-V on a cluster against r²SCAN+rVV10": {"on_each_member's_sign": {"agree": 1, "disagree": 1}, "on_each_pair's_order": {"agree": 1, "disagree": 0}, "mean_difference": 0.1, "mean_absolute_difference_as_percent_of_the_mean_size": 28.6, "mean_absolute_difference_in_changes_between_members_as_percent_of_their_mean_size": 20.0}}}, {"quantity": "the adsorption energy, in eV", "methods_and_checks": [{"for": ["Al(NH₂)₂", "B(NH₂)₂", "Ga(NH₂)₂"], "about": "Plane-wave PAW DFT on slabs in VASP 6.6.1, with no zero-point terms. A learned potential proposed the structures, r²SCAN+rVV10 converged them, and any other method is a single point on those. This sort of step missed our check against measurements. Against 4 measured apparent activation energies, of silanes with silica's OH and of water with Al–CH₃, with zero-point terms added, r²SCAN+rVV10 was off by 0.27 eV on average (31% of their mean size), and too low in 2. On the same structures the error was 0.26 eV (30%) in HSE06-D3(BJ), 0.28 eV (33%) in rev-vdW-DF2, 0.48 eV (56%) in RPBE. Of 5 differences over 0.3 eV between those cases, r²SCAN+rVV10 had the right sign in 3, and was off by 0.45 eV (55%) on average. One reference was measured in supercritical CO₂, and one is our slope through two measured rates. No barrier of a metal precursor, or on a nitride, was checked. As a rough test of energies, one molecule's ligand exchanges in r²SCAN+rVV10 released this share of a whole cycle's measured heat, which includes the film's condensation: 72% for Al₂O₃. These checks, and any counts of repeated searches, are from calculations in our DFT code, another code. On our DFT code's structures for 81 cases, VASP's barriers and energies differed from that code's by a mean 0.016 eV in r²SCAN+rVV10 (1.4% of their mean size), by 0.009 eV or less in HSE06-D3(BJ) and RPBE (under 1%), and by 0.031 eV in rev-vdW-DF2 (3%). In the 38 quickest of 64 cases that were repeated whole, r²SCAN+rVV10's values differed by a median 0.013 eV (1%). But three of those searches ended with another path or site, and had values up to fourfold, or 1.5 eV, apart. RPBE has no dispersion term, so can put a state that dispersion binds, as it does a large adsorbed molecule, far too high. The methods' agreement is therefore also counted without it."}, {"for": ["Si(NH₂)₃", "Ta(NH₂)₄"], "about": "Plane-wave PAW DFT on slabs in VASP 6.6.1, with no zero-point terms. A learned potential proposed the structures, r²SCAN+rVV10 converged them, and any other method is a single point on those. This sort of step missed our check against measurements. Against 4 measured apparent activation energies, of silanes with silica's OH and of water with Al–CH₃, with zero-point terms added, r²SCAN+rVV10 was off by 0.27 eV on average (31% of their mean size), and too low in 2. On the same structures the error was 0.26 eV (30%) in HSE06-D3(BJ), 0.28 eV (33%) in rev-vdW-DF2, 0.48 eV (56%) in RPBE. Of 5 differences over 0.3 eV between those cases, r²SCAN+rVV10 had the right sign in 3, and was off by 0.45 eV (55%) on average. One reference was measured in supercritical CO₂, and one is our slope through two measured rates. No barrier of a metal precursor, or on a nitride, was checked. As a rough test of energies, one molecule's ligand exchanges in r²SCAN+rVV10 released this share of a whole cycle's measured heat, which includes the film's condensation: 72% for Al₂O₃. These checks, and any counts of repeated searches, are from calculations in our DFT code, another code. On our DFT code's structures for 81 cases, VASP's barriers and energies differed from that code's by a mean 0.016 eV in r²SCAN+rVV10 (1.4% of their mean size), by 0.009 eV or less in HSE06-D3(BJ) and RPBE (under 1%), and by 0.031 eV in rev-vdW-DF2 (3%). In the 38 quickest of 64 cases that were repeated whole, r²SCAN+rVV10's values differed by a median 0.013 eV (1%). But three of those searches ended with another path or site, and had values up to fourfold, or 1.5 eV, apart. RPBE has no dispersion term, so can put a state that dispersion binds, as it does a large adsorbed molecule, far too high. The methods' agreement is therefore also counted without it. A value “on a cluster” is a hybrid's on the slab, corrected to the named method on a cluster that is cut from it, and so isn't independent of that hybrid's."}], "members": [{"member": "Al(NH₂)₂", "note": "In such a lowest product the bridging N usually keeps both its H atoms, and the graft can gain a further bond to the surface, which the value includes.", "r²SCAN+rVV10": -0.89, "HSE06-D3(BJ)": -0.86, "rev-vdW-DF2": -0.69, "RPBE": 0.97}, {"member": "B(NH₂)₂", "r²SCAN+rVV10": -0.77, "HSE06-D3(BJ)": -0.77, "rev-vdW-DF2": -0.65, "RPBE": 0.43}, {"member": "Ga(NH₂)₂", "note": "In such a lowest product the bridging N usually keeps both its H atoms, and the graft can gain a further bond to the surface, which the value includes.", "r²SCAN+rVV10": -0.94, "HSE06-D3(BJ)": -0.89, "rev-vdW-DF2": -0.72, "RPBE": 0.94}, {"member": "Si(NH₂)₃", "note": "Its own record lists a doubt.", "r²SCAN+rVV10": -0.74, "HSE06-D3(BJ)": -0.78, "rev-vdW-DF2": -0.62, "RPBE": 0.52, "ωB97M-V on a cluster": -0.76}, {"member": "Ta(NH₂)₄", "note": "Its own record lists a doubt. A deeper minimum, in which a bond had already parted, isn't counted. Its barrier is out of a deeper well, in which a bond has already changed.", "r²SCAN+rVV10": -0.83, "HSE06-D3(BJ)": -0.86, "rev-vdW-DF2": -0.69, "RPBE": 0.54, "ωB97M-V on a cluster": -0.84}], "agreement": {"margin": 0.03, "all methods but RPBE and ωB97M-V on a cluster": {"on_each_member's_sign": {"agree": 5, "disagree": 0}, "on_each_pair's_order": {"agree": 6, "disagree": 0, "too_close_to_tell": 4}}, "all methods": {"on_each_member's_sign": {"agree": 0, "disagree": 5}, "on_each_pair's_order": {"agree": 0, "disagree": 7, "too_close_to_tell": 3}}, "HSE06-D3(BJ) against r²SCAN+rVV10": {"on_each_member's_sign": {"agree": 5, "disagree": 0}, "on_each_pair's_order": {"agree": 6, "disagree": 0, "too_close_to_tell": 4}, "mean_difference": 0.002, "mean_absolute_difference_as_percent_of_the_mean_size": 3.6, "mean_absolute_difference_in_changes_between_members_as_percent_of_their_mean_size": 46.2}, "rev-vdW-DF2 against r²SCAN+rVV10": {"on_each_member's_sign": {"agree": 5, "disagree": 0}, "on_each_pair's_order": {"agree": 6, "disagree": 0, "too_close_to_tell": 4}, "mean_difference": 0.16, "mean_absolute_difference_as_percent_of_the_mean_size": 19.2, "mean_absolute_difference_in_changes_between_members_as_percent_of_their_mean_size": 53.8}, "RPBE against r²SCAN+rVV10": {"on_each_member's_sign": {"agree": 0, "disagree": 5}, "on_each_pair's_order": {"agree": 0, "disagree": 7, "too_close_to_tell": 3}, "mean_difference": 1.51, "mean_absolute_difference_as_percent_of_the_mean_size": 181.5, "mean_absolute_difference_in_changes_between_members_as_percent_of_their_mean_size": 376.9}, "ωB97M-V on a cluster against r²SCAN+rVV10": {"on_each_member's_sign": {"agree": 2, "disagree": 0}, "on_each_pair's_order": {"agree": 1, "disagree": 0}, "mean_difference": -0.015, "mean_absolute_difference_as_percent_of_the_mean_size": 1.9, "mean_absolute_difference_in_changes_between_members_as_percent_of_their_mean_size": 11.1}}}, {"quantity": "the reaction energy, in eV", "methods_and_checks": [{"for": ["Al(NH₂)₂", "B(NH₂)₂", "Ga(NH₂)₂"], "about": "Plane-wave PAW DFT on slabs in VASP 6.6.1, with no zero-point terms. A learned potential proposed the structures, r²SCAN+rVV10 converged them, and any other method is a single point on those. This sort of step missed our check against measurements. Against 4 measured apparent activation energies, of silanes with silica's OH and of water with Al–CH₃, with zero-point terms added, r²SCAN+rVV10 was off by 0.27 eV on average (31% of their mean size), and too low in 2. On the same structures the error was 0.26 eV (30%) in HSE06-D3(BJ), 0.28 eV (33%) in rev-vdW-DF2, 0.48 eV (56%) in RPBE. Of 5 differences over 0.3 eV between those cases, r²SCAN+rVV10 had the right sign in 3, and was off by 0.45 eV (55%) on average. One reference was measured in supercritical CO₂, and one is our slope through two measured rates. No barrier of a metal precursor, or on a nitride, was checked. As a rough test of energies, one molecule's ligand exchanges in r²SCAN+rVV10 released this share of a whole cycle's measured heat, which includes the film's condensation: 72% for Al₂O₃. These checks, and any counts of repeated searches, are from calculations in our DFT code, another code. On our DFT code's structures for 81 cases, VASP's barriers and energies differed from that code's by a mean 0.016 eV in r²SCAN+rVV10 (1.4% of their mean size), by 0.009 eV or less in HSE06-D3(BJ) and RPBE (under 1%), and by 0.031 eV in rev-vdW-DF2 (3%). In the 38 quickest of 64 cases that were repeated whole, r²SCAN+rVV10's values differed by a median 0.013 eV (1%). But three of those searches ended with another path or site, and had values up to fourfold, or 1.5 eV, apart. RPBE has no dispersion term, so can put a state that dispersion binds, as it does a large adsorbed molecule, far too high. The methods' agreement is therefore also counted without it."}, {"for": ["Si(NH₂)₃", "Ta(NH₂)₄"], "about": "Plane-wave PAW DFT on slabs in VASP 6.6.1, with no zero-point terms. A learned potential proposed the structures, r²SCAN+rVV10 converged them, and any other method is a single point on those. This sort of step missed our check against measurements. Against 4 measured apparent activation energies, of silanes with silica's OH and of water with Al–CH₃, with zero-point terms added, r²SCAN+rVV10 was off by 0.27 eV on average (31% of their mean size), and too low in 2. On the same structures the error was 0.26 eV (30%) in HSE06-D3(BJ), 0.28 eV (33%) in rev-vdW-DF2, 0.48 eV (56%) in RPBE. Of 5 differences over 0.3 eV between those cases, r²SCAN+rVV10 had the right sign in 3, and was off by 0.45 eV (55%) on average. One reference was measured in supercritical CO₂, and one is our slope through two measured rates. No barrier of a metal precursor, or on a nitride, was checked. As a rough test of energies, one molecule's ligand exchanges in r²SCAN+rVV10 released this share of a whole cycle's measured heat, which includes the film's condensation: 72% for Al₂O₃. These checks, and any counts of repeated searches, are from calculations in our DFT code, another code. On our DFT code's structures for 81 cases, VASP's barriers and energies differed from that code's by a mean 0.016 eV in r²SCAN+rVV10 (1.4% of their mean size), by 0.009 eV or less in HSE06-D3(BJ) and RPBE (under 1%), and by 0.031 eV in rev-vdW-DF2 (3%). In the 38 quickest of 64 cases that were repeated whole, r²SCAN+rVV10's values differed by a median 0.013 eV (1%). But three of those searches ended with another path or site, and had values up to fourfold, or 1.5 eV, apart. RPBE has no dispersion term, so can put a state that dispersion binds, as it does a large adsorbed molecule, far too high. The methods' agreement is therefore also counted without it. A value “on a cluster” is a hybrid's on the slab, corrected to the named method on a cluster that is cut from it, and so isn't independent of that hybrid's."}], "members": [{"member": "Al(NH₂)₂", "note": "In such a lowest product the bridging N usually keeps both its H atoms, and the graft can gain a further bond to the surface, which the value includes.", "r²SCAN+rVV10": -0.9, "HSE06-D3(BJ)": -1.01, "rev-vdW-DF2": -0.7, "RPBE": 0.04}, {"member": "B(NH₂)₂", "r²SCAN+rVV10": -0.51, "HSE06-D3(BJ)": -0.57, "rev-vdW-DF2": -0.39, "RPBE": 0.28}, {"member": "Ga(NH₂)₂", "note": "In such a lowest product the bridging N usually keeps both its H atoms, and the graft can gain a further bond to the surface, which the value includes.", "r²SCAN+rVV10": -0.76, "HSE06-D3(BJ)": -0.82, "rev-vdW-DF2": -0.55, "RPBE": 0.43}, {"member": "Si(NH₂)₃", "note": "Its own record lists a doubt.", "r²SCAN+rVV10": -0.54, "HSE06-D3(BJ)": -0.63, "rev-vdW-DF2": -0.43, "RPBE": 0.37, "ωB97M-V on a cluster": -0.63}, {"member": "Ta(NH₂)₄", "note": "Its own record lists a doubt. A deeper minimum, in which a bond had already parted, isn't counted. Its barrier is out of a deeper well, in which a bond has already changed.", "r²SCAN+rVV10": -0.72, "HSE06-D3(BJ)": -0.75, "rev-vdW-DF2": -0.54, "RPBE": 0.3}], "agreement": {"margin": 0.03, "all methods but RPBE and ωB97M-V on a cluster": {"on_each_member's_sign": {"agree": 5, "disagree": 0}, "on_each_pair's_order": {"agree": 8, "disagree": 0, "too_close_to_tell": 2}}, "all methods": {"on_each_member's_sign": {"agree": 0, "disagree": 5}, "on_each_pair's_order": {"agree": 5, "disagree": 4, "too_close_to_tell": 1}}, "HSE06-D3(BJ) against r²SCAN+rVV10": {"on_each_member's_sign": {"agree": 5, "disagree": 0}, "on_each_pair's_order": {"agree": 9, "disagree": 0, "too_close_to_tell": 1}, "mean_difference": -0.07, "mean_absolute_difference_as_percent_of_the_mean_size": 10.2, "mean_absolute_difference_in_changes_between_members_as_percent_of_their_mean_size": 19.0}, "rev-vdW-DF2 against r²SCAN+rVV10": {"on_each_member's_sign": {"agree": 5, "disagree": 0}, "on_each_pair's_order": {"agree": 8, "disagree": 0, "too_close_to_tell": 2}, "mean_difference": 0.164, "mean_absolute_difference_as_percent_of_the_mean_size": 23.9, "mean_absolute_difference_in_changes_between_members_as_percent_of_their_mean_size": 28.0}, "RPBE against r²SCAN+rVV10": {"on_each_member's_sign": {"agree": 0, "disagree": 5}, "on_each_pair's_order": {"agree": 5, "disagree": 3, "too_close_to_tell": 2}, "mean_difference": 0.97, "mean_absolute_difference_as_percent_of_the_mean_size": 141.4, "mean_absolute_difference_in_changes_between_members_as_percent_of_their_mean_size": 91.0}}}]}